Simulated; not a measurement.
{"formula": "Mg3WO6", "space_group": "R-3", "property": "point defect", "of": {"defect": "Cl on O's site", "site": ["O", "18f", 0.0248, 0.1979, 0.3974]}, "method": {"name": "HSE06 supercell at one k-point, with the atoms held where r²SCAN left them after a search in PBEsol, and corrected for its size", "program": "VASP 6.6.1, with our DFT code for the band gap and the permittivities, and pydefect 0.10.1 for the correction"}, "notes": ["Charges from +1 to −1 were calculated, in a supercell of 80 atoms whose images lie 10.2 Å apart. There, at one mean-value k-point, away from Γ, VASP relaxed eleven defect structures with PBEsol, and then, with r²SCAN, the best at each charge that the defect held. A relaxation stops, often at its first step in the second functional, once it is predicted to gain under 4 meV more in the first or 8 meV in the second, and that gain is counted. One that runs out of steps may have up to 50 meV left. The size correction (after Kumagai and Oba) uses a static permittivity of 15 to 22 by axis. Of two sites it is on the one that is lowest at a charge of +1, by 0.61 eV in PBEsol. Its other charges were started only there, and on another site its levels may differ.", "Only the nearest neighbours are listed, so longer bonds may be left out.", "In such a compound of W, HSE06's gap may be too wide as well as too narrow, and the levels' depths err with it.", "The remaining notes are on the crystal's structure and ground state.", "In a wide-gap oxide of Ti, V, Nb, Ta, Mo or W, the gap in r²SCAN is typically 0 to 15% below the measured edge of absorption, by our tests.", "With spin–orbit coupling a gap in r²SCAN is usually too narrow, so it needn't be nearer the real one than the gap without."], "caution": "Some of these results are doubtful; see the notes after them.", "values": {"host_band_gap_eV": 4.81, "stable_charges": [1, 0], "further_charges_may_be_stable": true, "transition_levels": [{"charges": "+1/0", "above_valence_band_eV": 4.04, "below_conduction_band_eV": 0.76}]}, "structure": {"cell": {"a": 8.619, "c": 10.155}, "sites": [["Mg", "18f", 0.0423, 0.2698, 0.2075], ["W", "3a", 0, 0, 0], ["W", "3b", 0, 0, 0.5], ["O", "18f", 0.0211, 0.1862, 0.8859], ["O", "18f", 0.0248, 0.1979, 0.3974]], "relaxed_in": "r²SCAN", "starting_structure": "a calculated one from the Alexandria database"}, "ground_state": {"method": "r²SCAN", "program": "our DFT code", "energy_above_hull_meV_per_atom": 33, "magnetic_order": "none"}, "notes_on_the_results": {"notes": ["VASP then ran HSE06 on two of the defect's structures and on the perfect cell, with the atoms held. Those are the states that were stable in r²SCAN or might become so, and the hybrid hasn't tested any other charge. The valence-band top is the perfect cell's highest level, moved by r²SCAN's step from its k-point to the true top, and the gap of 4.8 eV is HSE06's by our DFT code. These values leave out spin–orbit coupling, which narrows the ground state's gap by 0.10 eV.", "As the Fermi level rises through the gap, the defect's charge goes from +1 to 0. (+1/0) lies 4.04 eV above the valence-band top and 0.76 eV below the conduction-band bottom. No negative state was found to be stable in the gap (but no starting structure put a second electron into the first one's distortion).", "Counting from the valence-band top, the study from r²SCAN's energies, in the same gap, has (+1/0) at 3.64 eV. That study's energy at a charge of 0 isn't plain r²SCAN's, whose self-interaction tends to spread a carrier. The trapped electron's energy is taken from its orbital, as calculated in the same structure without that carrier.", "At a charge of +1, it has 3 Mg at 2.31 to 2.51 Å, 1 W at 2.47 Å and 3 O at 2.76 to 2.80 Å, where O had 1 W at 1.92 Å, 3 Mg at 2.01 to 2.22 Å and 3 O at 2.63 to 2.94 Å, and lies 0.3 Å off the site. At a charge of 0, with one unpaired electron and 86% of the atoms' spin on one W, it has 3 Mg at 2.29 to 2.50 Å, 1 W at 2.46 Å and 2 O at 2.77 Å, where O had 1 W at 1.92 Å, 3 Mg at 2.01 to 2.22 Å and 2 O at 2.72 to 2.94 Å, and lies 0.3 Å off the site.", "With self-interaction taken out, the study in r²SCAN traps an electron 1.17 eV from the conduction-band bottom, at a charge of 0. Methods can differ by half an eV or more on such a carrier, even on one structure.", "At a charge of −1 the extra electrons spread widely from each of the search's usual starting structures that settled in PBEsol, whose conduction band lies too low. A DX centre isn't ruled out."], "on_the_method": {"known_error": "Twenty donors' levels were 0.13 eV from measured ones on average, but the eight deeper than 0.1 eV were 0.3 off and the worst 1.2."}}, "run_times": {"this_property": ["Our DFT code, r²SCAN single point (20 atoms, 54 k-points): 12 s on 4 vCPUs (AMD EPYC).", "Our DFT code, HSE06 single point with band energies (20 atoms, 3×3×3 k-mesh, bands at 5 k-points): 60 s on 16 vCPUs (AMD EPYC).", "Our DFT code, r²SCAN single point with band energies (20 atoms, 108 k-points, bands at 4 k-points): 12 s on 4 vCPUs (AMD EPYC).", "Our DFT code, r²SCAN DFPT Γ-point phonons, permittivity and Born charges with their ground state (20 atoms, 54 k-points, further k-points of its own for the field's response): 34 s on 16 vCPUs (AMD EPYC).", "pydefect, finite-size charge corrections, 14 runs: 2 to 4 s each on 4 vCPUs (Intel Xeon), summing to 32 s.", "Its runs, timed or not, include those on the perfect crystal, and the semilocal search for the defect's structures."]}}